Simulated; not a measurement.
{"formula": "TiCr", "space_group": "P6_3/mmc", "property": "optical response and colour of a metal", "method": {"name": "r²SCAN", "program": "dft", "known_error": "In our tests on 21 metals, its reflectance near 633 nm missed the measured one by 4 percentage points in the median, but by 19 to 28 in copper, TiN and AuAl₂, and in an earlier test by 38 in VN."}, "notes": ["The spectrum is that of independent particles, without local fields or spin–orbit coupling. The free electrons' damping isn't calculated, but taken as 0.1 eV. The transitions between bands are smeared by 0.1 eV, and their lifetimes, which would smooth peaks and dips, are left out.", "A reflectance is a flat surface's at normal incidence, and the colour is that of its mirror reflection in daylight. They and ε are means over polarisations. The film is free-standing and has that mean ε, and the sunlight is AM1.5G. The sphere is far smaller than the wavelength, and a value for a range is a mean over photon energy. The dip is the lowest clear local minimum from 390 to 750 nm, and its place is only rough.", "These are the figures of the magnetic order that is given, and can change much with that order. The plasma energy and colour can be far off if the moments are false. Its magnetic order, with its orbitals, has less symmetry than the structure, and so adds to any difference between polarisations. Domains, or warmth, would average that part out.", "The lowest plasmon is taken as the first energy at which ε₁ rises through zero with an ε₂ under 2, or under 5 if that zero is sharp. The strongest peak of energy loss can lie far higher. Over 8 eV ε₁ often grazes zero, so the plasmon can be many eV wide, and another zero could have counted. Its energy hasn't been tested against measurement.", "The remaining notes are on the crystal's structure and ground state.", "r²SCAN puts the magnetic metals Cr, Fe and Co too low in energy beside many of their compounds, so one that has been made can seem unstable, most of all where that element is among its competing phases.", "r²SCAN can give a metal moments that are too large, or that the real one lacks, and can choose the wrong order."], "caution": "The crystal's structure or ground state is in some doubt; see the notes after the results.", "structure": {"cell": {"a": 5.07, "c": 8.153}, "sites": [["Ti", "2a", 0, 0, 0], ["Ti", "4f", "1/3", "2/3", 0.0624], ["Cr", "6h", 0.8249, 0.6498, 0.25]], "relaxed_in": "r²SCAN", "starting_structure": "a calculated one from the Open Quantum Materials Database"}, "values": {"unscreened_plasma_energy_of_free_electrons_eV": 0.99, "polarisation_of_plasmon_and_onset": "across c", "lowest_plasmon_eV": 10.67, "interband_onset_eV": null, "reflectance_percent": {"450 nm": 54, "550 nm": 57, "633 nm": 56, "650 nm": 57}, "permittivity_at_633_nm": {"ε1": 4.6, "ε2": 28}, "dip_in_reflectance": {"wavelength_nm": 430, "reflectance_percent": 53}, "interband_ε2": {"0.5 eV": 87, "0.75 eV": 66, "1 eV": 49, "1.25 eV": 40, "1.5 eV": 33, "2 eV": 27, "3 eV": 21, "5 eV": 8.5}, "colour_CIELAB": {"L*": 80, "a*": -2, "b*": 2, "C*": 3}, "sunlight_absorbed_by_an_opaque_piece_percent": 41, "daylight_through_a_10_nm_film_percent": 16, "width_of_hyperbolic_range_eV": null, "absorption_of_a_small_sphere_in_water_um2_per_um3": {"400 to 700 nm": 11, "700 to 1350 nm": 3.7}, "mean_interband_ε2_from_800_to_2500_nm": 53}, "ground_state": {"method": "r²SCAN", "program": "dft", "energy_above_hull_meV_per_atom": 159, "magnetic_order": "antiferromagnetic"}, "notes_on_the_results": {"notes": ["The free electrons' plasma energy is 0.99 eV (1.1 across c and 0.8 along c). The plasmon is given for light polarised across c, where the crystal conducts best. That polarisation's ε₁ first rises through zero at 2.79 eV, but with an ε₂ of 20 that is too damped to count as a plasmon. The lowest zero that is sharp, or has little loss, is the plasmon at 10.67 eV.", "Up to 8 eV, the mean ε₂ of the transitions between bands has local peaks of 87 at 0.5 eV and 3.9 at 7.3 eV. For light polarised across c, the ε₂ of the transitions between bands is already over 1 at 0.3 eV, the lowest energy that is looked at, so no onset is given. A clear window, in which it stays under 1 just above the plasmon, is looked for only where the plasmon lies under 5 eV.", "The absorption of a small sphere of it in water has no strong, clear peak between 0.5 and 5 eV, but rises to 55 μm² per μm³ by 5 eV. The sphere's plasmon needs ε₁ near −3.5 and a small ε₂.", "From 2.36 eV to 2.79 eV, ε₁ is negative for one polarisation and positive for another, and that is the widest of several such stretches. But to count as hyperbolic it has to be larger in size than ε₂ in both, and no such range is 0.05 eV wide. Within that stretch it comes nearest at 2.51 eV, where ε is −0.77 + 23i across c and 1.0 + 24i along c.", "The order of its spins splits polarisations that the structure makes alike, so its contrast between polarisations and any hyperbolic range may owe something to that order, and aren't given as values.", "The remaining notes are on the crystal's structure and ground state.", "A non-collinear magnetic order, of which none was calculated, is likely to be lower.", "In its magnetic order, a distortion strains the crystal by up to 0.7% and shifts atoms by up to 0.07 Å, which is averaged out in the structure that is given."]}, "run_times": {"this_property": ["r²SCAN single point with independent-particle optics (12 atoms, 500 k-points, 195 bands, k·p interpolation between the k-points, spin-polarised): 3.9 min on 16 vCPUs (Intel Xeon)."]}}